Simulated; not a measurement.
{"step": "CpH* → (Cp)* + H*", "abbreviations": {"CpH": "cyclopentadiene, C5H6", "Cp": "cyclopentadienyl, C5H5"}, "face": "Mo₃Si(110)", "about": "Part of a network of reactions for the thermal atomic layer deposition of Mo3Si on itself. The slab was cut from the crystal at rev-vdW-DF2's lattice (a = 4.891 Å), and is 6.7 Å thick, with its lowest 44% of atoms held and Si outermost. In rev-vdW-DF2 it had the lowest surface energy of 15 endings of 5 low-index faces that aren't polar, each in its smallest cell, at chemical potentials midway between those of the film's equilibria with its two neighbouring solids. In rev-vdW-DF2's tests of this slab with Cl, CO and an adatom, a finer k-mesh than the energies' moved an energy of adsorption by up to 0.008 eV (0.5%), a wider cell (where the site was the same) by 0.005 eV (0.3%), and more held layers by 0.05 eV (3.1%), where the percentages are of those energies' mean size.", "method": "Plane-wave PAW DFT in our DFT code. rev-vdW-DF2 made the structures and vibrations, from starts that learned potentials proposed, and r²SCAN+rVV10, optB88-vdW and RPBE are single points on those structures. optB88-vdW is close kin to rev-vdW-DF2, so their agreement shows little, and RPBE has no dispersion, so it binds large fragments too weakly. A star marks what is adsorbed. Each fragment is alone in its cell on a clean face, where a film that grows is crowded and rough. Energies are electronic, with no zero-point energy unless they say so. The slab is Mo48Si24, with its lowest 32 atoms held, in a cell of 1.35 nm² by 25 Å, with a dipole correction. Its k-mesh is 2×2 shifted for structures and 3×3 shifted for energies, which are extrapolated from a Gaussian smearing of 0.2 eV. Each energy had a search for lower electronic states. rev-vdW-DF2's also tested for a magnet, and the other methods have spin only where it found one. Wavenumbers are with the slab held still, so by the reduced mass the stretch of a bond to one of its atoms is too low, by up to about half where that atom is much the lighter. Reactants and products are each at their lowest found, and apart, from runs that aren't among those timed here. Free molecules and solids were relaxed in rev-vdW-DF2 too, in cells and meshes of their own, and each method has one cutoff for them and the slab. Atoms count as bonded within 1.22 times the sum of their covalent radii plus 0.1 Å, and hollows of different stacking aren't told apart.", "search": "The learned potential PET-MAD began 18 scans and 40 guesses with the bonds half made, and refined the lowest, which it also tried at 24 other places. Another learned potential climbed from 32 copies of the lowest tops. DFT tried 3 of the lowest paths, and a lower one may exist. Moves between sites and conformers are taken to be faster than the step. One calculator jumped between all these structures, which is the likely cause of any warning on its trajectory's energy.", "known_errors": ["Against 15 barriers of small molecules on Ru, Rh, Ir and NiAl, derived from measurements (three are those of functionals that match molecular beams, one of them RPBE), the mean absolute error was 0.41 eV (46% of the mean size) in rev-vdW-DF2, 0.50 (55%) in r²SCAN+rVV10, 0.35 (39%) in optB88-vdW and 0.16 (18%) in RPBE. On average rev-vdW-DF2 put the 7 from the gas 0.56 eV (77%) too low, the 5 splittings on the surface 0.29 eV (31%) too low and the 3 recombinations 0.28 eV (22%) too high. In rev-vdW-DF2, 29 differences between them of over 0.2 eV (0.87 on average) were 58% off, and 86% had the right sign. So rev-vdW-DF2 missed our pass mark (0.2 eV and 25%, with differences under 50% off and 85% right in sign). RPBE met it. Trends between faces are barely tested. No measured case had a halogen, a precursor or a large ligand, or was on Mo or a silicide.", "A random 162 steps were searched again on PET-MAD alone, about three times as hard and from another seed. In rev-vdW-DF2 its top was over 0.1 eV lower (about 14% of a typical barrier) in 24, and that much higher in 11. Only 10 of the lower ones were converged saddles that lead to the products, and those were at most 0.5 eV lower.", "As a test of the program alone, VASP made r²SCAN+rVV10 single points on the same structures for 1099 steps of smaller fragments without spin. Its barriers differed from our DFT code's by a mean 0.004 eV (0.6% of their mean size), and by at most 0.03."], "outcome": "The top is a saddle that was converged on DFT's forces, with a negative curvature along its mode. DFT relaxations from its two sides gave the structures before and after it. Those could stop at 0.05 eV/Å, so either may be a shelf and no true minimum.", "top_above_the_reactants_eV": {"rev-vdW-DF2": 0.79, "r²SCAN+rVV10": 0.89, "optB88-vdW": 0.73, "RPBE": 0.67, "range": "0.22 eV, 29% of their mean size (0.16 eV without RPBE)"}, "top_above_the_free_molecule_eV": {"rev-vdW-DF2": -0.53, "r²SCAN+rVV10": -0.52, "optB88-vdW": -0.5, "RPBE": 0.59, "range": "1.12 eV, 209% of their mean size (0.03 eV without RPBE)", "signs": "differ, but only by RPBE's"}, "reaction_energy_eV": {"rev-vdW-DF2": 0.4, "r²SCAN+rVV10": 0.42, "optB88-vdW": 0.37, "RPBE": 0.26, "range": "0.16 eV, 44% of their mean size (0.05 eV without RPBE)", "signs": "agree"}, "rates": {"about": "By transition-state theory, at kT/h over the highest in free energy of the top and the two sides, with no tunnelling, diffusion or count of equivalent paths. Where two fragments meet, a constant is per site, and is to be multiplied by both coverages. The adsorbate's atoms vibrate harmonically on a rigid slab, with imaginary modes and those under 50 cm⁻¹ raised to that, which understates the entropy of what is loosely bound.", "°C": [200, 300, 400], "forward": {"rev-vdW-DF2_zero_point_change_to_the_top_eV": -0.14, "rev-vdW-DF2_prefactor_over_the_top_at_300_°C_per_s": "3.3e+13", "log10_rate_constant_per_s": {"rev-vdW-DF2": [6.5, 7.8, 8.8], "r²SCAN+rVV10": [5.5, 6.9, 8.0], "optB88-vdW": [7.2, 8.4, 9.2], "RPBE": [7.8, 8.9, 9.7], "range": [2.3, 2.0, 1.7], "range_without_RPBE": [1.7, 1.5, 1.2]}}, "backward": {"rev-vdW-DF2_zero_point_change_to_the_top_eV": -0.07, "rev-vdW-DF2_prefactor_over_the_top_at_300_°C_per_s": "2.1e+12", "log10_rate_constant_per_s": {"rev-vdW-DF2": [8.9, 9.5, 10.0], "r²SCAN+rVV10": [7.9, 8.7, 9.3], "optB88-vdW": [9.2, 9.8, 10.2], "RPBE": [8.6, 9.3, 9.8], "range": [1.3, 1.1, 0.9], "range_without_RPBE": [1.3, 1.1, 0.9]}}, "from_the_gas": {"about": "Of an ideal gas that is trapped at every collision, and then either leaves or takes this step, on 15 sites a nm².", "collisions_per_site_and_s_at_10_Pa": [9900.0, 9000.0, 8300.0], "log10_chance_per_collision": {"rev-vdW-DF2": [0.0, -0.1, -0.3], "r²SCAN+rVV10": [0.0, -0.1, -0.3], "optB88-vdW": [0.0, -0.1, -0.4], "RPBE": [-10.2, -9.1, -8.4], "range": [10.2, 9.0, 8.1], "range_without_RPBE": [0.0, 0.0, 0.1]}}}, "in_rev-vdW-DF2": {"apart": {"CpH*": "C to 1 Mo and 1 Si; C to 1 Mo (×2); C to 1 Si", "(Cp)*": "C to 1 Mo; C to 1 Si", "H*": "H to 3 Mo"}, "along_the_path": {"before": {"eV_against_the_top_on_the_structures_mesh": -0.28, "parting_C7–H8_Å": 1.15, "bonded": "C to 1 Mo; C to 1 Si"}, "top": {"eV_against_the_top_on_the_structures_mesh": 0.0, "parting_C7–H8_Å": 1.58, "bonded": "C to 1 Mo; C to 1 Si; H to 1 Mo"}, "after": {"eV_against_the_top_on_the_structures_mesh": -0.27, "parting_C7–H8_Å": 2.46, "bonded": "C to 1 Mo; C to 1 Si; H to 1 Mo"}}, "at_the_top": {"bonds_to_the_slab_Å": {"C3–Mo(s)": [2.45], "C5–Si(s)": [1.95], "H8–Mo(s)": [1.84]}, "own_bonds_Å": {"C1–C3": 1.42, "C3–C5": 1.51, "C5–C7": 1.49, "C1–C10": 1.4, "C7–C10": 1.41}, "bader_charge_e": -0.78, "bader_charges_e": {"C1": -0.04, "C3": -0.2, "C5": -0.54, "C7": -0.02, "C10": -0.02}, "work_function_eV": {"clean": 4.7, "with_it": 4.32}, "d_band_centre_of_the_bonded_atoms_when_clean_eV": -0.28, "largest_move_of_a_slab_atom_Å": 0.12, "wavenumbers_cm-1": "588i 101 107 149 189 277 414 524 582 704 747 762 803 819 846 886 906 918 971 1043 1054 1074 1178 1223 1246 1338 1415 1440 2952 3067 3095 3106 3123", "structure_Å": "C1 0.00 0.00 2.55; H2 0.74 -0.78 2.72; C3 0.24 1.19 1.81; H4 1.22 1.65 1.75; C5 -1.01 2.04 1.94; H6 -0.87 2.97 2.51; C7 -2.00 1.11 2.55; H8 -2.63 0.50 1.24; H9 -2.97 1.45 2.91; C10 -1.31 -0.02 3.04; H11 -1.77 -0.85 3.58; Mo(s) 0.28 0.44 -0.52; Si(s) -1.41 2.45 0.07; Mo(s) -2.94 0.18 -0.54"}}, "notes": ["No barrier was sought between the gas and its adsorbed state."], "run_times": ["a search for a fragment's poses with the learned potential PET-MAD (83 atoms): 575 s on 16 vCPUs (AMD EPYC).", "a search for a step's saddles with the learned potential PET-MAD (83 atoms): 721 s on 16 vCPUs (Intel Xeon).", "rev-vdW-DF2 search for a saddle and its ends in our DFT code, with the learned potential PET-MAD choosing the steps, 2 runs (83 atoms): 341 to 558 s each on 16 vCPUs (AMD EPYC).", "rev-vdW-DF2 relaxation of a slab in our DFT code (72 atoms): 31 s on 16 vCPUs (AMD EPYC).", "rev-vdW-DF2 single point on a slab in our DFT code, with a search for lower electronic states, 3 runs (72 to 83 atoms): 15 to 386 s each on 16 vCPUs (AMD EPYC).", "r²SCAN+rVV10 single point on a slab in our DFT code, with a search for lower electronic states, 2 runs (72 to 83 atoms): 108 to 149 s each on 16 vCPUs (AMD EPYC).", "optB88-vdW single point on a slab in our DFT code, with a search for lower electronic states, 2 runs (72 to 83 atoms): 43 to 70 s each on 16 vCPUs (AMD EPYC, Intel Xeon).", "RPBE single point on a slab in our DFT code, with a search for lower electronic states, 2 runs (72 to 83 atoms): 35 to 42 s each on 16 vCPUs (AMD EPYC).", "searches for saddles and their ends with a learned potential, and not DFT (83 atoms): 18 s on one shared H100.", "rev-vdW-DF2 force constants of an adsorbate by finite differences in our DFT code, 2 runs (83 atoms): 481 to 579 s each on 16 vCPUs (AMD EPYC)."]}